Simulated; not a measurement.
{"formula": "HfZr3Bi4", "space_group": "Pmmn", "property": "orbital make-up of the electronic states", "method": {"name": "r²SCAN+rVV10, with Löwdin's projections of the states", "program": "our DFT code", "known_error": "In our tests on 61 crystals, our DFT code and VASP agreed within 0.05 eV on a centre and 1 point on a share nine times in ten, but another choice of orbitals often changes a share by 10 to 60% of itself, and typically moves a centre by 0.1 eV, or by 0.3 for an early metal's d and 0.7 for a metal's p."}, "notes": ["Our DFT code projects the states on free atoms' orbitals, made orthogonal by Löwdin's method, and our own script averages over energy, so counts and shares are approximate.", "A shell's centre is the mean energy of the middle 80% of its filled states, over all its element's atoms, and its marks are the means around their 10% and 90% points. Its count includes its share of the bonds, so a formally empty shell has one too.", "Energies are from the Fermi level, and states are counted down to −17 eV. A shell may have gaps between its marks, so its centre is a mean and needn't be a level. Weight in a distant band can pull a mark far out, and the centre too.", "Densities of states are of both spins, and are converged to about 5%, except beside narrow peaks and in dips. Those at the Fermi level are averaged over about 0.1 eV, so beside a steep edge they take in its tail.", "The rest of the states lies in shells that aren't named, such as most elements' outer s, or in no orbital, as between the atoms. Most metals' empty p shells aren't projected on, so their neighbours' counts and shares take in part of that weight.", "These states are calculated without spin–orbit coupling, which would split Bi 6p and Hf 5d."], "values": {"filled_shells": {"Hf 5d": {"electrons_per_atom": 3.0, "centre_eV": -1.95, "lower_mark_eV": null, "upper_mark_eV": -0.4}, "Zr 4d": {"electrons_per_atom": 3.1, "centre_eV": -1.83, "lower_mark_eV": -5.7, "upper_mark_eV": -0.4}, "Bi 6s": {"electrons_per_atom": 1.7, "centre_eV": -11.14, "lower_mark_eV": -12.2, "upper_mark_eV": -7.6}, "Bi 6p": {"electrons_per_atom": 3.5, "centre_eV": -2.87, "lower_mark_eV": -4.8, "upper_mark_eV": -1.1}}, "states_at_the_fermi_level_per_eV_per_atom": 0.55, "mean_states_per_eV_per_atom_in_ranges_from_the_fermi_level": {"−1.5 to 0 eV": 0.66, "−0.3 to 0 eV": 0.53, "0 to 0.3 eV": 0.54, "0 to 1.5 eV": 0.58}, "shares_at_the_fermi_level_percent": {"Zr 4d": 53, "Bi 6p": 22, "Hf 5d": 17, "Bi 6s": 2, "the rest": 6}, "states_at_the_fermi_level_per_eV_per_atom_of_its_element": {"Hf 5d": 0.74, "Zr 4d": 0.79, "Bi 6s": 0.023, "Bi 6p": 0.25}}, "structure": {"origin_choice": 2, "cell": {"a": 5.606, "b": 11.211, "c": 6.434}, "sites": [["Hf", "2a", 0.25, 0.25, 0.1479], ["Zr", "2b", 0.25, 0.75, 0.1534], ["Zr", "4e", 0.25, 0.5002, 0.8478], ["Bi", "2a", 0.25, 0.25, 0.6796], ["Bi", "2b", 0.25, 0.75, 0.6811], ["Bi", "4e", 0.25, 0.0013, 0.3196]], "relaxed_in": "r²SCAN+rVV10", "starting_structure": "a calculated one from the Alexandria database"}, "ground_state": {"method": "r²SCAN+rVV10", "program": "our DFT code", "energy_above_hull_meV_per_atom": 60, "magnetic_order": "none"}, "notes_on_the_results": {"notes": ["Part of Hf 5d lies far down, among the s bands, which pull its lower mark down to −6.5 eV, so that isn't given as a value.", "Within 1.5 eV of the Fermi level the density of states, per eV and atom and averaged over about 0.1 eV, is highest (0.95) at −1.00 eV. It stays above half of that from −2.98 to +0.23 eV, which reaches beyond those 1.5 eV. Within 1.5 eV of the Fermi level it is lowest (0.41) at +1.00 eV."]}, "run_times": {"this_property": ["Our DFT code, r²SCAN+rVV10 single point with density of states (16 atoms, 168 k-points, 720-point k-mesh for the density of states): 3.6 min on 16 vCPUs (Intel Xeon)."]}}